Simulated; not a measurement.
{"formula": "SrCa2V2O8", "space_group": "R-3", "property": "electric field gradients and quadrupole couplings", "method": {"name": "r²SCAN", "program": "dft", "known_error": "In our tests on 74 crystals, 83 quadrupole couplings of various elements lay typically 10% from the measured ones, and within 25% four times in five, though small ones can be far off."}, "notes": ["The gradients are for atoms at rest. Vzz is the tensor's principal value of largest size. A coupling is the size of eQVzz/h, for the isotope's tabulated quadrupole moment Q (Stone, IAEA, INDC(NDS)-0833, 2021). A site's number counts its element's sites in the structure's order.", "The remaining notes are on the crystal's structure and ground state.", "In our tests on thirteen oxides of pentavalent V, the gap in r²SCAN was from 13% narrower than the measured one to 30% wider, and more often wider."], "caution": "Some of these results are doubtful; see the notes after them.", "structure": {"cell": {"a": 5.518, "c": 19.304}, "sites": [["Sr", "3a", 0, 0, 0], ["Ca", "6c", 0, 0, 0.1988], ["V", "6c", 0, 0, 0.4084], ["O", "6c", 0, 0, 0.3213], ["O", "18f", 0.0032, 0.427, 0.2296]], "relaxed_in": "r²SCAN", "starting_structure": "a calculated one, made by putting other elements into a structure from the Materials Project or the Crystallography Open Database and relaxing it with the learned potential PET-OMat"}, "values": {"sites": {"Sr": {"Vzz_1e21_V_per_m2": -11.3, "asymmetry": 0.0, "isotope": "87Sr", "quadrupole_coupling_size_MHz": 83.0, "highest_NQR_line_MHz": 13.8}, "Ca": {"Vzz_1e21_V_per_m2": -2.19, "asymmetry": 0.0, "isotope": "43Ca", "quadrupole_coupling_size_MHz": 2.16, "highest_NQR_line_MHz": 0.462}, "V": {"Vzz_1e21_V_per_m2": -0.26, "asymmetry": 0.0, "Vzz_axis": "along c (towards a neighbouring O)", "isotope": "51V", "quadrupole_coupling_size_MHz": 0.323, "highest_NQR_line_MHz": 0.069}, "O1": {"Vzz_1e21_V_per_m2": 1.0, "asymmetry": 0.0, "isotope": "17O", "quadrupole_coupling_size_MHz": 0.618, "highest_NQR_line_MHz": 0.185}, "O2": {"Vzz_1e21_V_per_m2": -2.35, "asymmetry": 0.91, "isotope": "17O", "quadrupole_coupling_size_MHz": 1.45, "highest_NQR_line_MHz": 0.39}}}, "ground_state": {"method": "r²SCAN", "program": "dft", "energy_above_hull_meV_per_atom": 0, "magnetic_order": "none"}, "notes_on_the_results": {"notes": ["By Löwdin's projections, V's d orbitals hold 3.30 electrons, and dxy + dx²−y² − (dxz + dyz)/2 − dz² is −0.05, with z along the axis of Vzz. These counts move charge from anions to cations, so they compare only between sites with like neighbours, and to about 0.03 electron. A positive imbalance makes Vzz more positive, but uneven p orbitals, which aren't counted, often outweigh it.", "Where the asymmetry is near 1, Vzz's sign and axis say little."]}, "run_times": {"this_property": ["r²SCAN single point with electric field gradients (13 atoms, 245 k-points): 11 s on 4 vCPUs (AMD EPYC).", "r²SCAN single point (13 atoms, 245 k-points): 15 s on 4 vCPUs (AMD EPYC).", "Together these used 1.7 vCPU-minutes."]}}